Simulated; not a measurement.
{"material": "amorphous Ta₅₂Al₂₅La₂₃ oxide", "family": "optical oxide films and glasses", "design": {"base": "Ta", "second": "La", "second_percent": 23, "third": "Al", "third_percent": 25, "fourth": null, "fourth_percent": 0}, "nominal_atomic_percent": {"Al": 8.28, "La": 7.62, "O": 66.89, "Ta": 17.22}, "method": "One cell of this glass, which learned potentials quenched from the melt and DFT then relaxed. One cell's values scatter about the glass's. Springs kept the hot anions from pairing. So fast a quench leaves more disorder than a real glass has, and the composition may really crystallise or unmix. VASP then calculated the cells in r²SCAN+rVV10 at one k-point, without spin. A cell counts as relaxed if no force is over 0.15 eV/Å. A learned potential proposes how the ions follow a strain or a field, and directions in which it slides are pinned. That can leave one cell's modulus a fifth too high. The moduli are Voigt's averages, an upper bound. Neighbours are counted within 1.32 times the cation's usual distance to its three nearest anions, and their means are over the cations. The mean bond length averages each kind of bond's median. The formation energy is from the elements' crystals and molecules, whose runs had their own cutoff and k-meshes, with no correction. The electrons' responses are plain r²SCAN's. The spectrum is of independent electrons on a finer mesh, with the empty bands raised by HSE06's shift. Tauc's line is fitted where α is 30,000 to 200,000 per cm, and no gap is given where it ends well below the cells' lowest transitions. The index is at 633 nm, from ε∞ in a finite field, with that spectrum's dispersion.", "check_against_measurements": {"summary": "Against measurements on dense films and bulk glasses of oxides and oxynitrides, this method's mean error, and its root-mean-square error in a change, were: density 1% low and 5% (45 cases); Young's modulus 18% low and 21% (29 cases); index 1% high and 3% (34 cases); dielectric constant κ 3% low and 37% (76 cases); Tauc gap 13% low and 23% (31 cases, and 1 with no value). Over amorphous materials of all sorts, they were 1% high and 2% for 50 bond lengths, and 1% high and 13% for 53 coordination numbers. No formation energy or thermal conductivity was compared.", "properties": {"density": {"bar": "met", "least_change_taken_as_resolved": "12%"}, "Young's modulus": {"bar": "missed, with an error in a change of 21% (23% among films), against a bar of 11% and 64% for predicting no change", "least_change_taken_as_resolved": "26%"}, "refractive index": {"bar": "missed, with an error in a change of 4.1% among films, against a bar of 3.5% and 19% for predicting no change", "least_change_taken_as_resolved": "7%"}, "dielectric constant κ": {"bar": "missed, with an error in a change of 37% (45% among films), against a bar of 15% and 90% for predicting no change", "least_change_taken_as_resolved": "57%"}, "Tauc gap": {"bar": "missed, with an error in a change of 23%, against a bar of 9% and 39% for predicting no change", "least_change_taken_as_resolved": "26%"}, "mean bond length": {"bar": "missed, with an error in a change of 2.7% among films, against a bar of 2% and 22% for predicting no change", "least_change_taken_as_resolved": "4%"}, "mean coordination number": {"bar": "missed, with an error in a change of 13% (15% among films), against a bar of 10% and 69% for predicting no change", "least_change_taken_as_resolved": "17%"}}}, "atoms_in_the_cell": {"Al": 8, "La": 7, "O": 65, "Ta": 17}, "density_g_per_cm3": 6.464, "youngs_modulus_gpa": 105.152, "mean_coordination": 5.656, "mean_bond_length_angstrom": 2.097, "formation_energy_ev_per_atom": -3.26, "static_dielectric_constant": 15.032, "refractive_index": 1.957, "tauc_gap_ev": 5.036, "bulk_modulus_gpa": 82.261, "shear_modulus_gpa": 40.853, "electronic_dielectric_constant": 3.707, "hse06_gap_between_levels_at_gamma_ev": 4.884, "failures": [], "structure_from_the_learned_potential": {"cubic_cell_side_angstrom": 11.13, "positions_angstrom": {"Al": [[11.045, 6.385, 5.632], [6.626, 8.163, 10.629], [11.09, 4.905, 10.429], [4.653, 7.112, 3.609], [8.315, 0.597, 0.512], [2.376, 9.258, 9.759], [2.869, 5.3, 5.557], [6.828, 3.064, 3.849]], "La": [[1.548, 1.476, 1.667], [6.567, 9.636, 4.489], [4.909, 7.469, 7.387], [1.156, 2.3, 5.868], [3.544, 6.699, 11.124], [5.244, 2.916, 0.232], [4.893, 3.132, 6.801]], "O": [[11.12, 8.038, 6.206], [0.632, 0.361, 10.7], [7.647, 0.24, 8.175], [7.362, 2.565, 6.934], [7.054, 4.406, 5.008], [1.219, 5.32, 6.021], [9.676, 10.02, 7.174], [2.136, 1.307, 4.024], [2.833, 9.256, 0.409], [7.839, 0.244, 5.388], [4.414, 10.428, 4.953], [1.565, 3.802, 2.442], [6.622, 3.826, 2.264], [5.281, 2.029, 8.936], [3.368, 7.904, 9.283], [7.053, 4.673, 10.945], [9.959, 8.157, 1.098], [8.335, 2.248, 3.806], [9.306, 10.608, 10.577], [5.505, 7.707, 4.965], [4.656, 11.124, 10.805], [2.502, 10.593, 8.671], [1.277, 9.211, 4.205], [4.152, 5.41, 6.709], [3.123, 3.648, 4.901], [11.008, 6.456, 3.872], [6.879, 1.105, 10.864], [2.868, 2.487, 10.859], [1.305, 7.412, 1.785], [10.87, 5.193, 0.986], [6.019, 6.919, 9.541], [3.399, 5.917, 3.926], [7.089, 8.802, 6.842], [0.649, 8.814, 10.025], [4.056, 4.836, 1.394], [5.484, 2.133, 4.519], [3.549, 1.263, 6.106], [5.471, 11.0, 2.615], [0.553, 10.141, 1.728], [9.69, 3.095, 6.392], [1.332, 10.885, 6.283], [3.823, 8.391, 2.687], [3.023, 10.815, 2.411], [3.942, 2.333, 2.409], [8.763, 5.933, 2.53], [1.61, 5.4, 10.064], [3.167, 8.743, 6.585], [7.321, 5.105, 7.917], [7.709, 6.999, 0.282], [6.906, 9.61, 9.714], [4.177, 4.563, 9.721], [10.087, 1.303, 8.227], [8.394, 11.065, 2.111], [9.75, 9.849, 4.212], [9.579, 5.256, 9.664], [5.895, 6.554, 2.462], [9.457, 5.789, 6.11], [9.363, 1.997, 0.166], [2.456, 3.063, 7.824], [0.373, 3.206, 9.961], [10.296, 0.841, 5.494], [5.494, 8.59, 0.719], [10.749, 1.405, 2.85], [4.994, 10.548, 7.858], [8.56, 7.679, 8.973]], "Ta": [[10.572, 1.568, 9.976], [3.199, 10.524, 6.923], [3.993, 0.918, 4.076], [4.513, 10.108, 1.229], [8.729, 1.247, 6.736], [10.597, 6.613, 2.106], [2.538, 3.749, 9.542], [8.194, 9.344, 8.143], [10.752, 9.6, 0.182], [3.248, 4.074, 2.925], [9.317, 0.662, 3.65], [7.2, 5.575, 1.642], [8.301, 4.388, 6.395], [5.925, 0.331, 9.241], [7.818, 5.883, 9.593], [11.004, 9.784, 5.641], [1.978, 9.037, 2.552]]}}, "structure_relaxed_by_dft": {"cubic_cell_side_angstrom": 11.086, "positions_angstrom": {"Al": [[10.974, 6.428, 5.688], [6.453, 8.06, 10.538], [10.922, 4.727, 10.333], [4.705, 7.099, 3.659], [8.073, 1.17, 1.017], [2.209, 9.311, 9.966], [2.878, 5.253, 5.598], [6.819, 2.909, 3.566]], "La": [[1.577, 1.486, 1.756], [6.854, 9.402, 4.561], [4.786, 7.598, 7.384], [1.052, 2.356, 5.797], [3.07, 6.618, 11.039], [5.117, 3.031, 0.157], [4.927, 3.183, 6.902]], "O": [[11.0, 8.086, 6.294], [0.45, 0.447, 10.965], [7.595, 0.302, 8.164], [7.437, 2.556, 6.979], [7.407, 4.168, 4.67], [1.214, 5.349, 5.98], [9.483, 10.187, 6.985], [2.083, 1.186, 4.102], [2.722, 9.219, 0.6], [7.926, 0.609, 5.025], [4.914, 10.567, 4.615], [1.579, 3.846, 2.522], [6.466, 3.859, 2.125], [5.259, 1.991, 8.954], [3.146, 7.986, 9.29], [6.905, 4.709, 10.783], [9.843, 8.18, 1.326], [7.851, 1.715, 2.718], [9.465, 10.555, 9.961], [5.486, 7.693, 5.07], [4.699, 10.856, 10.821], [2.302, 10.714, 8.956], [1.328, 9.274, 4.283], [4.143, 5.406, 6.759], [3.131, 3.595, 4.941], [10.786, 6.541, 3.939], [6.738, 1.176, 11.022], [2.807, 2.415, 10.88], [1.342, 7.37, 1.972], [10.965, 5.29, 0.875], [6.059, 6.938, 9.255], [3.467, 5.894, 4.007], [7.065, 8.879, 7.003], [0.533, 8.839, 10.367], [4.017, 4.956, 1.43], [5.501, 2.256, 4.524], [3.636, 1.149, 6.166], [6.245, 10.091, 2.218], [0.587, 10.167, 1.902], [9.679, 2.956, 6.047], [1.231, 10.929, 6.503], [3.86, 8.358, 2.77], [3.359, 10.836, 2.467], [3.937, 2.35, 2.484], [8.778, 5.702, 2.341], [1.419, 5.268, 9.772], [3.123, 8.998, 6.55], [7.207, 5.028, 7.73], [7.623, 6.988, 0.203], [6.946, 9.564, 9.801], [3.963, 4.507, 9.669], [10.212, 1.465, 8.025], [9.108, 10.924, 1.611], [9.685, 9.772, 4.101], [9.438, 5.058, 9.534], [6.058, 6.626, 2.638], [9.469, 5.718, 6.231], [9.124, 2.153, 11.074], [2.425, 2.898, 7.754], [0.326, 3.027, 9.996], [10.352, 0.718, 5.326], [5.084, 8.133, 0.47], [10.634, 1.733, 2.997], [4.882, 10.472, 8.065], [8.638, 7.607, 8.902]], "Ta": [[10.314, 1.378, 9.906], [3.07, 10.655, 7.248], [4.004, 1.009, 4.185], [4.674, 9.816, 1.311], [8.78, 1.17, 6.698], [10.545, 6.6, 2.12], [2.352, 3.577, 9.478], [8.285, 9.352, 8.28], [10.469, 9.763, 0.403], [3.283, 4.119, 2.962], [9.357, 0.558, 3.533], [7.132, 5.603, 1.55], [8.326, 4.271, 6.266], [5.952, 0.307, 9.373], [7.735, 5.835, 9.389], [11.042, 9.799, 5.59], [2.024, 9.044, 2.561]]}}, "run_times": ["melt and quench on the learned potential PET-MAD-S 1.6 (with VASP's single points, to correct its pressure), 6 runs (97 to 103 atoms): 9,987 to 12,573 s each on 4 vCPUs (AMD EPYC).", "r²SCAN+rVV10 relaxation in VASP, 6 runs (97 to 103 atoms): 736 to 4,932 s each on 16 vCPUs (AMD EPYC).", "r²SCAN response to a field in VASP, 4 runs (97 to 103 atoms): 1,319 to 4,199 s each on 16 vCPUs (AMD EPYC, Intel Xeon).", "r²SCAN response to a field in VASP (again, by damped steps, as the Born charges had missed their sum rule) (97 atoms): 3,739 s on 16 vCPUs (AMD EPYC).", "r²SCAN+rVV10 force constants in VASP, 4 runs (97 to 103 atoms): 687 to 976 s each on 16 vCPUs (AMD EPYC, Intel Xeon).", "r²SCAN+rVV10 elastic constants in VASP, 6 runs (97 to 103 atoms): 1,034 to 3,393 s each on 16 vCPUs (AMD EPYC, Intel Xeon).", "HSE06 levels in VASP, 4 runs (97 to 103 atoms): 215 to 489 s each on 16 vCPUs (AMD EPYC, Intel Xeon).", "r²SCAN optical spectrum in VASP, 4 runs (97 to 103 atoms): 579 to 1,358 s each on 16 vCPUs (AMD EPYC, Intel Xeon)."]}